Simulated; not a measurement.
{"formula": "CaGeO3", "space_group": "I4_1/a", "property": "point defect", "of": {"defect": "Sb on Ge's site", "site": ["Ge", "8d", 0, 0, 0.5]}, "method": {"name": "HSE06 supercell at one k-point, with the atoms held where r²SCAN left them after a search in PBEsol, and corrected for its size", "program": "VASP 6.6.1, with our DFT code for the band gap and the permittivities, and pydefect 0.10.1 for the correction"}, "notes": ["Only the nearest neighbours are listed, so longer bonds may be left out.", "The remaining notes are on the crystal's structure and ground state.", "The measured crystal that matches it was made under high pressure, and may be only metastable at normal pressure.", "The gap in r²SCAN is typically 20 to 30% too narrow, by our tests."], "caution": "Some of these results are doubtful; see the notes after them.", "values": {"host_band_gap_eV": 4.58, "stable_charges": null, "transition_levels": [{"charges": "+1/-1", "above_valence_band_eV": null, "below_conduction_band_eV": null}]}, "structure": {"origin_choice": 2, "cell": {"a": 12.519, "c": 12.363}, "sites": [["Ca", "8c", 0, 0, 0], ["Ca", "8e", 0, 0.25, 0.373], ["Ca", "16f", 0.1244, 0.0034, 0.2473], ["Ge", "4a", 0, 0.25, 0.125], ["Ge", "4b", 0, 0.25, 0.625], ["Ge", "8d", 0, 0, 0.5], ["Ge", "16f", 0.1266, 0.0148, 0.7429], ["O", "16f", 0.0305, 0.0666, 0.8292], ["O", "16f", 0.0406, 0.1468, 0.5346], ["O", "16f", 0.0423, 0.4569, 0.3606], ["O", "16f", 0.0677, 0.3332, 0.0331], ["O", "16f", 0.1391, 0.4739, 0.5563], ["O", "16f", 0.1717, 0.0384, 0.0503]], "relaxed_in": "r²SCAN", "starting_structure": "a measured one from the Crystallography Open Database"}, "ground_state": {"method": "r²SCAN", "program": "our DFT code", "energy_above_hull_meV_per_atom": 0, "magnetic_order": "none"}, "notes_on_the_results": {"notes": ["Charges from +1 to −1 were calculated, in a supercell of 80 atoms whose images lie 10.8 Å apart. There, at one mean-value k-point, away from Γ, VASP relaxed 13 defect structures with PBEsol, and then, with r²SCAN, the best at each charge that the defect held. A relaxation stops, often at its first step in the second functional, once it is predicted to gain under 4 meV more in the first or 8 meV in the second, and that gain is counted. One that runs out of steps may have up to 50 meV left. The size correction (after Kumagai and Oba) uses a static permittivity of 10.0 to 10.4 by axis. Of three sites it is on the one that is lowest at a charge of +1, by 0.67 and 1.24 eV in PBEsol. Its other charges were started only there, and on another site its levels may differ. Of the four sites that Ge has, only three were calculated.", "VASP then ran HSE06 on four of the defect's structures and on the perfect cell, with the atoms held. Those are the states that were stable in r²SCAN or might become so, and the hybrid hasn't tested any other charge. The valence-band top is the perfect cell's highest level, moved by r²SCAN's step from its k-point to the true top, and the gap of 4.6 eV is HSE06's by our DFT code.", "As the Fermi level rises through the gap, the defect's charge seems to go from +1 to −1. (+1/−1) isn't settled: at a charge of 0, the study in r²SCAN, with self-interaction taken out, traps its electron, and the hybrid binds it less than that study does, and by under 0.6 eV if at all, on a structure from that study. Whatever that state's energy, the charges +1 and −1 cross 3.96 eV above the valence-band top and 0.62 eV below the conduction-band bottom, so the donor level is at least that deep. The charge of −1 may not be stable at all, since the state at a charge of 0 may lie lower.", "Counting from the valence-band top, the study from r²SCAN's energies, in the same gap, has (+1/0) at 3.59 eV; (0/−1) unsettled at 4.22 eV. That study's energy at a charge of 0 isn't plain r²SCAN's, whose self-interaction tends to spread a carrier. The trapped electron's energy is taken from its orbital, as calculated in the same structure without that carrier. Not all of that study's levels are settled.", "At a charge of +1, it has 6 O at 1.96 to 2.00 Å, where Ge had 6 O at 1.88 to 1.95 Å. At a charge of −1, it has 6 O at 2.19 Å, where Ge had 6 O at 1.88 to 1.95 Å.", "With self-interaction taken out, the study in r²SCAN traps an electron 0.98 eV from the conduction-band bottom, at a charge of 0. Methods can differ by half an eV or more on such a carrier, even on one structure.", "These further numbers aren't settled. A state at a charge of 0 isn't counted, since a carrier is bound less than in r²SCAN with its self-interaction taken out. If it is counted, then by HSE06's own states, at +1, 0 and −1, the metastable (+1/0) lies 0.49 eV below the conduction-band bottom.", "HSE06 often makes so wide a gap too narrow, by a few tenths of an eV or, in the widest, by over 2 eV, so levels may lie further from one edge or both than is given, and one just inside the true gap may be missed."], "on_the_method": {"known_error": "Twenty donors' levels were 0.13 eV from measured ones on average, but the eight deeper than 0.1 eV were 0.3 off and the worst 1.2."}}, "run_times": {"this_property": ["Our DFT code, r²SCAN single point (80 atoms, 16 k-points): 16 s on 16 vCPUs (AMD EPYC).", "Our DFT code, HSE06 single point (80 atoms, 4 k-points): 3.2 min on 32 vCPUs (AMD EPYC).", "Our DFT code, r²SCAN single point with band energies (80 atoms, 3×3×3 k-mesh, bands at 4 k-points): 24 s on 16 vCPUs (AMD EPYC).", "Our DFT code, r²SCAN DFPT Γ-point phonons, permittivity and Born charges with their ground state (80 atoms, 16 k-points, further k-points of its own for the field's response): 5.7 min on 16 vCPUs (AMD EPYC).", "pydefect, finite-size charge corrections, 20 runs: 2 to 3 s each on 4 vCPUs, summing to 42 s.", "Its runs, timed or not, include those on the perfect crystal, and the semilocal search for the defect's structures."]}}